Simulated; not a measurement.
{"formula": "Sr2MgAl3Ge4", "space_group": "P-4m2", "property": "relaxed structure and formation energy", "method": {"name": "r²SCAN", "program": "dft", "known_error": "On alloys and other crystals with few anions or none in our tests, it missed measured formation enthalpies by 0.05 eV per atom and volumes by 1.5% on average. Its competing phases and elements may have used any of our builds. Put on one zero, their energies agreed within 0.13 meV per atom in nine of ten, but about one magnetic run in fifty ended in another state."}, "notes": ["A learned potential took the relaxation's first steps, and DFT finished it. No distortion of lower symmetry was looked for, except any that an order of spins or orbitals brings, so the crystal may be unstable against one.", "The hull is built from a list of measured and predicted phases of these elements, in the same method. Most of those were relaxed by a learned potential and then loosely by DFT, which in a few left the potential's cell as it was.", "The states at the Fermi level are averaged over about 0.1 eV.", "A label such as Al1 counts that element's sites, in the structure's order.", "The formation energy is relative to fcc Sr (ferromagnetic in r²SCAN, unlike the real metal; the moments lower that metal by about 8 meV per Sr atom), hcp Mg, fcc Al and diamond Ge.", "Our list of phases has no other structure of this formula, so none was compared."], "values": {"formation_energy_eV_per_atom": -0.393, "energy_above_hull_meV_per_atom": 105, "cohesive_energy_eV_per_atom": 3.55, "band_gap_eV": 0.0, "states_at_fermi_level_per_eV_per_atom": 0.27, "unenhanced_sommerfeld_coefficient_mJ_per_K2_per_mol_of_atoms": 0.64, "density_g_per_cm3": 4.27, "volume_Å3_per_atom": 22.23, "magnetic_order": "none", "dimensions_of_bonding": 3, "is_polar": false, "nearest_neighbours_Å": {"Al–Ge": 2.55, "Mg–Ge": 2.71, "Sr–Ge": 3.34}, "neighbours": {"Sr": "8 Ge (4 at 3.34 and 4 at 3.56 Å), 7 Al (4 at 3.53, 1 at 3.55 and 2 at 3.57 Å) and 2 Mg at 3.57 Å [1 more Ge at 4.07 Å]", "Mg": "4 Ge at 2.71 Å, 4 Al at 3.31 Å and 4 Sr at 3.57 Å", "Al1": "4 Ge at 2.71 Å, 4 Mg at 3.31 Å and 4 Sr at 3.57 Å", "Al2": "5 Ge (1 at 2.55 and 4 at 2.61 Å) and 5 Sr (4 at 3.53 and 1 at 3.55 Å)", "Ge1 and Ge2": "4 Al at 2.61 Å, 4 Ge at 3.31 Å and 4 Sr at 3.34 Å", "Ge3": "3 Al (1 at 2.55 and 2 at 2.71 Å), 2 Mg at 2.71 Å and 4 Sr at 3.56 Å [1 more Sr at 4.07 Å]"}, "lowest_mixture_of_other_formulas": [{"formula": "SrAl2Ge2", "space_group": "P-3m1", "share_of_atoms": 0.75, "formation_energy_eV_per_atom": -0.489, "structure_is_from": "the Materials Project"}, {"formula": "SrMg2Ge2", "space_group": "I4/mmm", "share_of_atoms": 0.25, "formation_energy_eV_per_atom": -0.526, "structure_is_by_analogy": true}], "energy_above_that_mixture_meV_per_atom": 105}, "structure": {"cell": {"a": 4.676, "c": 10.164}, "sites": [["Sr", "2g", 0, 0.5, 0.2654], ["Mg", "1a", 0, 0, 0], ["Al", "1b", 0.5, 0.5, 0], ["Al", "2g", 0, 0.5, 0.6142], ["Ge", "1c", 0.5, 0.5, 0.5], ["Ge", "1d", 0, 0, 0.5], ["Ge", "2g", 0, 0.5, 0.8651]], "relaxed_in": "r²SCAN", "before_relaxation": {"source": "a calculated one from the Alexandria database", "space_group": "P-4m2", "cell": {"a": 4.702, "c": 10.258}, "sites": [["Sr", "2g", 0, 0.5, 0.2644], ["Mg", "1a", 0, 0, 0], ["Al", "1b", 0.5, 0.5, 0], ["Al", "2g", 0, 0.5, 0.6145], ["Ge", "1c", 0.5, 0.5, 0.5], ["Ge", "1d", 0, 0, 0.5], ["Ge", "2g", 0, 0.5, 0.8644]]}}, "notes_on_the_results": {"notes": ["No moments survive from a start with parallel spins."]}, "run_times": {"relaxation_and_ground_state": ["The learned potential PET-MAD, first guess at the structure, which DFT may not use (10 atoms): 13 s on 4 vCPUs (Intel Xeon).", "r²SCAN single point, 4 runs (10 atoms): from 12 s (144 k-points, light settings) to 24 s (384 k-points) on 4 vCPUs (AMD EPYC), summing to 72 s.", "r²SCAN relaxation, 2 runs (10 atoms, 6 steps): 11 s (192 k-points) and 17 s (384 k-points) on 16 vCPUs (AMD EPYC).", "r²SCAN single point with band energies (10 atoms, 196 k-points, bands at 121 k-points): 10 s on 16 vCPUs (AMD EPYC).", "Together these used 16 vCPU-minutes."]}}